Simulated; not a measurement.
{"formula": "YBiO4", "space_group": "I4_1/a", "property": "lattice thermal conductivity", "of": {"temperature_K": 300}, "method": {"name": "harmonic phonons by finite displacements in r²SCAN", "program": "Our DFT code for the forces and phonopy 4.13 for the interpolation, with our own scripts for the force constants and sums", "known_error": "In our tests of r²SCAN, 11 of 136 crystals with a measured structure had an imaginary mode, and in 7 crystals whose lowest mode was at 20i to 73i cm⁻¹, VASP's lay within 9 cm⁻¹ of it."}, "notes": ["Wavevectors q are in the reciprocal axes of the conventional cell.", "The vibrations are calculated without spin–orbit coupling, which can shift them with such heavy atoms.", "The remaining notes are on the crystal's structure and ground state.", "The gap in r²SCAN is typically 20 to 30% too narrow, by our tests."], "caution": "Some of these results are doubtful; see the notes after them.", "values": {"conductivity_W_per_m_K": null}, "structure": {"origin_choice": 2, "cell": {"a": 5.327, "c": 11.164}, "sites": [["Y", "4a", 0, 0.25, 0.125], ["Bi", "4b", 0, 0.25, 0.625], ["O", "16f", 0.1994, 0.0063, 0.2799]], "relaxed_in": "r²SCAN", "starting_structure": "a calculated one from the Alexandria database"}, "ground_state": {"method": "r²SCAN", "program": "our DFT code", "energy_above_hull_meV_per_atom": 8, "magnetic_order": "none"}, "notes_on_the_results": {"notes": ["No conductivity was calculated, since the Boltzmann equation needs every phonon to be real.", "There are imaginary modes at 2 of the 4 wavevectors that were calculated. The lowest calculated mode is 25i cm⁻¹ at q = (1/2, 0, 1/2). It has 70% of its kinetic energy on Bi and 27% on O. O moves furthest. So the crystal would probably distort at 0 K, unless zero-point motion prevents it. Heat can make such a structure stable, which harmonic phonons can't show.", "The remaining notes are on the crystal's structure and ground state.", "The crystal lies 8 meV per atom above another structure of this formula, one built by analogy with a form of YTaO₄, in space group P2/c."]}, "run_times": {"this_property": ["Our DFT code, r²SCAN single point, 11 runs (12 atoms, 128 k-points): 14 to 27 s each on 4 vCPUs (AMD EPYC), summing to 4.6 min.", "Our DFT code, r²SCAN single point, 32 runs (24 atoms, 64 k-points): 12 to 17 s each on 16 vCPUs, summing to 7.9 min.", "Our DFT code, r²SCAN DFPT permittivity and Born charges with their ground state (12 atoms, 5×5×5 k-mesh, further k-points of its own for the field's response): 25 s on 16 vCPUs (AMD EPYC).", "phonopy, phonon spectrum and thermal properties from given force constants (12 atoms): 18 s on 4 vCPUs (Intel Xeon).", "phonopy, phonon density of states from given force constants (12 atoms): 9 s on 4 vCPUs (Intel Xeon).", "Together these used 2.6 vCPU-hours."]}}